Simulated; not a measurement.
{"formula": "K6Co3Br14", "space_group": "P3", "property": "Bader charges", "method": {"name": "r²SCAN+U+rVV10 (U = 2.3 eV on Co), with Bader's analysis of the density", "program": "our DFT code", "known_error": "In our tests on over 100 crystals, our DFT code's and VASP's mean charges of an element differed by 0.01 e in the median, and by about 0.3 e at most, in perchlorates, where our DFT code's match a calculation with all the electrons."}, "notes": ["Sites are numbered by element in the order of the structure's list, and are given only where an element's atoms differ by 0.05 e or more.", "A Bader charge is not an oxidation state: in a salt it's usually smaller, and in an alloy it also counts how the atoms share the space.", "Our own script averages the atoms' charges, and gives any maximum of the density on a bond between two like atoms of a non-metal or metalloid to those atoms.", "Electrons between the atoms, as in an electride, count as an atom's unless the density has a maximum there.", "The remaining notes are on the crystal's structure and ground state.", "r²SCAN+U+rVV10 can choose the wrong magnetic order, or give one to a crystal that really has none."], "caution": "The crystal's structure or ground state is in some doubt; see the notes after the results.", "values": {"mean_charges_e": {"K": 0.85, "Co": 1.09, "Br": -0.6}, "charges_of_unlike_sites_e": {"Br1": -0.67, "Br2": -0.68, "Br3": -0.65, "Br4": -0.66, "Br5": -0.52, "Br6": -0.52}, "mean_basin_volumes_Å3": {"K": 21.4, "Co": 12.6, "Br": 40.0}}, "structure": {"cell": {"a": 11.321, "c": 6.62}, "sites": [["K", "3d", 0.043, 0.4811, 0], ["K", "3d", 0.288, 0.1944, 0.5049], ["Co", "1a", 0, 0, 0.0792], ["Co", "1b", "1/3", "2/3", 0.5807], ["Co", "1c", "2/3", "1/3", 0.7388], ["Br", "1a", 0, 0, 0.718], ["Br", "1b", "1/3", "2/3", 0.2181], ["Br", "3d", 0.0744, 0.2275, 0.2027], ["Br", "3d", 0.1938, 0.7574, 0.7021], ["Br", "3d", 0.4581, 0.2515, 0.9536], ["Br", "3d", 0.5354, 0.1257, 0.527]], "relaxed_in": "r²SCAN+U+rVV10 (U = 2.3 eV on Co)", "starting_structure": "a calculated one from the Alexandria database"}, "ground_state": {"method": "r²SCAN+U+rVV10", "program": "our DFT code", "energy_above_hull_meV_per_atom": 66, "magnetic_order": "ferrimagnetic", "kind_of_order_is_decided_in_this_method": false}, "notes_on_the_results": {"notes": ["The remaining notes are on the crystal's structure and ground state.", "The magnetic order is undecided, since the lowest states are too close to rank with confidence.", "The Co ions lie on a symmetry axis and, by a rough count from the net moment, may have their d level partly filled. Uniform strains that split it led to no clearly lower state, but no run started from a Jahn–Teller distortion that alternates from ion to ion. So r²SCAN+U+rVV10 could have missed a gap that needs such a distortion, or an order of the orbitals or charges.", "The ground state's Fermi level lies about 0.1 eV below a gap of about 1.8 eV, with 2 holes between them for every 23 atoms.", "The crystal comes out as a metal with its U, which suits insulators: a U favours moments, and an order of charges or orbitals that would open a gap can be missed."]}, "run_times": {"this_property": ["Our DFT code, r²SCAN+U+rVV10 single point with Bader charges (23 atoms, 162 k-points, spin-polarised): 6.1 min on 16 vCPUs (Intel Xeon)."]}}